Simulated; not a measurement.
{"formula": "Ba12Ag6Au", "space_group": "R-3", "property": "Bader charges", "method": {"name": "r²SCAN, with Bader's analysis of the density", "program": "our DFT code", "known_error": "In our tests on over 100 crystals, our DFT code's and VASP's mean charges of an element differed by 0.01 e in the median, and by about 0.3 e at most, in perchlorates, where our DFT code's match a calculation with all the electrons."}, "notes": ["A Bader charge is not an oxidation state: in a salt it's usually smaller, and in an alloy it also counts how the atoms share the space.", "Our own script averages the atoms' charges, and gives any maximum of the density on a bond between two like atoms of a non-metal or metalloid to those atoms.", "Electrons between the atoms, as in an electride, count as an atom's unless the density has a maximum there.", "The values leave out spin–orbit coupling."], "values": {"mean_charges_e": {"Ba": 1.0, "Ag": -1.68, "Au": -1.87}, "mean_basin_volumes_Å3": {"Ba": 41.0, "Ag": 57.3, "Au": 55.7}}, "structure": {"cell": {"a": 14.922, "c": 13.869}, "sites": [["Ba", "18f", 0.0265, 0.2125, 0.3909], ["Ba", "18f", 0.0366, 0.2011, 0.881], ["Ag", "18f", 0.0444, 0.2661, 0.6446], ["Au", "3a", 0, 0, 0]], "relaxed_in": "r²SCAN", "starting_structure": "a calculated one from the Alexandria database"}, "ground_state": {"method": "r²SCAN", "program": "our DFT code", "energy_above_hull_meV_per_atom": 65, "magnetic_order": "none"}, "run_times": {"this_property": ["Our DFT code, r²SCAN single point with Bader charges (19 atoms, 5×5×5 k-mesh): 46 s on 16 vCPUs (Intel Xeon)."]}}